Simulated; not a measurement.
{"formula": "CaGe2O5", "space_group": "C2/c", "property": "point defect", "of": {"defect": "Li on Ca's site"}, "method": {"name": "HSE06 supercell at one k-point, with the atoms held where r²SCAN left them after a search in PBEsol, and corrected for its size", "program": "VASP 6.6.1, with our DFT code for the band gap and the permittivities, and pydefect 0.10.1 for the correction", "known_error": "Only two deep acceptors' levels were checked, which were 0.06 and 0.13 eV deeper than measured; it binds localised holes less deeply than our study in r²SCAN, by up to 2 eV in the widest gaps."}, "notes": ["Charges from +3 to −1 were calculated, in a supercell of 80 atoms whose images lie 9.8 Å apart. There, at one mean-value k-point, away from Γ, VASP relaxed 16 defect structures with PBEsol, and then, with r²SCAN, the best at each charge that the defect held. A relaxation stops, often at its first step in the second functional, once it is predicted to gain under 4 meV more in the first or 8 meV in the second, and that gain is counted. One that runs out of steps may have up to 50 meV left. The size correction (after Kumagai and Oba) uses a static permittivity of 10.7 to 12.2 by axis.", "Only the nearest neighbours are listed, so longer bonds may be left out.", "The remaining notes are on the crystal's structure and ground state.", "A measured crystal that otherwise matches it is reported with a distortion to a lower symmetry, which the calculated one lacks.", "The gap in r²SCAN is typically 20 to 30% too narrow, by our tests."], "caution": "Some of these results are doubtful; see the notes after them.", "values": {"host_band_gap_eV": 4.63, "stable_charges": [0, -1], "further_charges_may_be_stable": true, "transition_levels": [{"charges": "0/-1", "above_valence_band_eV": 0.92, "below_conduction_band_eV": 3.71}]}, "structure": {"cell": {"a": 6.558, "b": 8.786, "c": 6.887, "beta": 113.21}, "sites": [["Ca", "4e", 0, 0.3291, 0.25], ["Ge", "4a", 0, 0, 0], ["Ge", "4e", 0, 0.685, 0.25], ["O", "4e", 0, 0.0689, 0.25], ["O", "8f", 0.1055, 0.202, 0.6017], ["O", "8f", 0.1934, 0.44, 0.9267]], "relaxed_in": "r²SCAN", "starting_structure": "a calculated one from the Materials Project"}, "ground_state": {"method": "r²SCAN", "program": "our DFT code", "energy_above_hull_meV_per_atom": 0, "magnetic_order": "none"}, "notes_on_the_results": {"notes": ["VASP then ran HSE06 on two of the defect's structures and on the perfect cell, with the atoms held. Those are the states that were stable in r²SCAN or might become so, and the hybrid hasn't tested any other charge. The valence-band top is the perfect cell's highest level, moved by r²SCAN's step from its k-point to the true top, and the gap of 4.6 eV is HSE06's by our DFT code.", "As the Fermi level rises through the gap, the defect's charge goes from 0 to −1. (0/−1) lies 0.92 eV above the valence-band top and 3.71 eV below the conduction-band bottom. No positive state was found to be stable in the gap (but no starting structure put a second hole into the first one's distortion).", "Counting from the valence-band top, the study from r²SCAN's energies, in the same gap, has (0/−1) at 1.39 eV. That study's energy at a charge of 0 isn't plain r²SCAN's, whose self-interaction tends to spread a carrier. The trapped hole's energy is taken from its orbital, as calculated in the same structure without that carrier.", "At a charge of −1, it has 4 O at 2.00 to 2.33 Å, where Ca had 7 O at 2.29 to 2.50 Å (of which 3 O are now 2.72 to 3.22 Å away), and lies 0.6 Å off the site. At a charge of 0, with one unpaired electron and 78% of the atoms' spin on one O, it has 4 O at 2.01 to 2.21 Å, where Ca had 7 O at 2.29 to 2.50 Å (of which 3 O are now 2.70 to 3.10 Å away), and lies 0.5 Å off the site.", "With self-interaction taken out, the study in r²SCAN traps a hole 1.39 eV from the valence-band top, at a charge of 0. Methods can differ by half an eV or more on such a carrier, even on one structure.", "HSE06 often makes so wide a gap too narrow, by a few tenths of an eV or, in the widest, by over 2 eV, so levels may lie further from one edge or both than is given, and one just inside the true gap may be missed.", "Another form of this crystal is 2 meV per atom lower, so this one may be unstable to a distortion that this supercell can't hold."]}, "run_times": {"this_property": ["Our DFT code, r²SCAN single point (16 atoms, 48 k-points): 11 s on 4 vCPUs (Intel Xeon).", "Our DFT code, HSE06 single point with band energies (16 atoms, 30 k-points, bands at 1 k-point): 35 s on 16 vCPUs (Intel Xeon).", "Our DFT code, r²SCAN single point with band energies (16 atoms, 135 k-points, bands at 4 k-points): 22 s on 4 vCPUs (Intel Xeon).", "Our DFT code, r²SCAN DFPT Γ-point phonons, permittivity and Born charges with their ground state (16 atoms, 48 k-points, further k-points of its own for the field's response): 35 s on 16 vCPUs (AMD EPYC).", "pydefect, finite-size charge corrections, 28 runs: 2 to 4 s each on 4 vCPUs, summing to 79 s.", "Its runs, timed or not, include those on the perfect crystal, and the semilocal search for the defect's structures."]}}